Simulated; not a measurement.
{"formula": "Ba4Zr3O10", "space_group": "I4/mmm", "property": "point defect", "of": {"defect": "Dy on Ba's site", "site": ["Ba", "4e", 0, 0, 0.2963]}, "method": {"name": "HSE06 supercell at one k-point, with the atoms held where r²SCAN left them after a search in PBEsol, and corrected for its size, with the 4f electrons of Dy held in the core, as many as Dy³⁺ has", "program": "VASP 6.6.1, with our DFT code for the band gap and the permittivities, and pydefect 0.10.1 for the correction", "known_error": "This sort of defect wasn't checked systematically, but donors' levels deeper than 0.1 eV were 0.3 eV from measured ones on average, and anion vacancies' 0.5 eV; any level at which the 4f shell of Dy gains or loses an electron is missing, and so is any charge that needs one."}, "notes": ["Charges from +1 to −1 were calculated, in a supercell of 85 atoms whose images lie 9.4 Å apart. There, at one mean-value k-point, away from Γ, VASP relaxed eleven defect structures with PBEsol, and then, with r²SCAN, the best at each charge that the defect held. A relaxation stops, often at its first step in the second functional, once it is predicted to gain under 4 meV more in the first or 8 meV in the second, and that gain is counted. One that runs out of steps may have up to 50 meV left. The size correction (after Kumagai and Oba) uses a static permittivity of 28 to 47 by axis. Of two sites it is on the one that is lowest at a charge of +1, by 0.69 eV in PBEsol. Its other charges were started only there, and on another site its levels may differ.", "Only the nearest neighbours are listed, so longer bonds may be left out.", "The remaining notes are on the crystal's structure and ground state.", "The gap in r²SCAN is typically 20 to 30% too narrow, by our tests."], "caution": "Some of these results are doubtful; see the notes after them.", "values": {"host_band_gap_eV": 4.69, "stable_charges": [1, 0], "further_charges_may_be_stable": true, "transition_levels": [{"charges": "+1/0", "above_valence_band_eV": 4.69, "below_conduction_band_eV": 0.0, "kind": "shallow donor"}]}, "structure": {"cell": {"a": 4.204, "c": 30.258}, "sites": [["Ba", "4e", 0, 0, 0.2963], ["Ba", "4e", 0, 0, 0.4311], ["Zr", "2a", 0, 0, 0], ["Zr", "4e", 0, 0, 0.1399], ["O", "4c", 0, 0.5, 0], ["O", "4e", 0, 0, 0.0695], ["O", "4e", 0, 0, 0.2089], ["O", "8g", 0, 0.5, 0.139]], "relaxed_in": "r²SCAN", "starting_structure": "a calculated one from the Alexandria database"}, "ground_state": {"method": "r²SCAN", "program": "our DFT code", "energy_above_hull_meV_per_atom": 0, "magnetic_order": "none"}, "notes_on_the_results": {"notes": ["VASP then ran HSE06 on two of the defect's structures and on the perfect cell, with the atoms held. Those are the states that were stable in r²SCAN or might become so, and the hybrid hasn't tested any other charge. The valence-band top is the perfect cell's highest level, moved by r²SCAN's step from its k-point to the true top, and the gap of 4.7 eV is HSE06's by our DFT code.", "As the Fermi level rises through the gap, the defect's charge goes from +1 to 0. (+1/0) is shallow: no deeper state of its electron was found, and a hydrogen-like model with a calculated band mass of 0.55 free-electron masses binds it by under 0.01 eV. No negative state was found to be stable in the gap.", "Counting from the valence-band top, the study from r²SCAN's energies, in the same gap, has (+1/0) shallow, under 0.01 eV from the conduction-band bottom by a hydrogen-like model.", "At a charge of +1, it has 5 O at 2.18 to 2.38 Å, where Ba had 9 O at 2.64 to 2.98 Å (of which 4 O are now 3.25 Å away), and lies 0.3 Å off the site.", "In HSE06 some of the charge is in a band at a charge of 0, so that state is left out.", "The 4f electrons of Dy are held in the core, so any band edge, level or trapping that they would bring is left out. At a charge of −1 the extra electrons spread widely from each of the search's usual starting structures that settled in PBEsol, whose conduction band lies too low. So four distorted starting structures were relaxed again at a k-point where that band lies 0.33 eV higher. None gave a settled structure with those electrons localised in the gap. A DX centre isn't ruled out.", "These further numbers aren't settled. A state at a charge of 0 isn't counted, since some of the charge is in a band. If it is counted, then by HSE06's own states, at +1 and 0, (+1/0) lies 0.29 eV inside the conduction band. The energy of so spread an electron depends on the cell. At its one k-point, the perfect crystal's lowest empty level lies 0.43 eV above the conduction-band bottom, and the electron gains up to 0.10 eV by exchange with itself.", "A shallow level's depth isn't the hybrid's own, since the model takes its mass and permittivity from the study in r²SCAN. HSE06 often makes so wide a gap too narrow, by a few tenths of an eV or, in the widest, by over 2 eV, so levels may lie further from one edge or both than is given, and one just inside the true gap may be missed."]}, "run_times": {"this_property": ["Our DFT code, r²SCAN single point (17 atoms, 49 k-points): 16 s on 4 vCPUs (Intel Xeon Platinum 8124M).", "Our DFT code, HSE06 single point with band energies (17 atoms, 25 k-points, bands at 3 k-points): 31 s on 16 vCPUs (AMD EPYC).", "Our DFT code, r²SCAN single point with band energies (17 atoms, 81 k-points, bands at 4 k-points): 5 s on 16 vCPUs (AMD EPYC).", "Our DFT code, r²SCAN DFPT Γ-point phonons, permittivity and Born charges with their ground state (17 atoms, 49 k-points, further k-points of its own for the field's response): 30 s on 16 vCPUs (AMD EPYC).", "pydefect, finite-size charge corrections, 13 runs: 2 to 3 s each on 4 vCPUs (AMD EPYC), summing to 35 s.", "Its runs, timed or not, include those on the perfect crystal, and the semilocal search for the defect's structures."]}}